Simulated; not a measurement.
{"formula": "LiNdGe", "space_group": "P-62m", "property": "Seebeck coefficient against doping and temperature", "of": {"carriers": "holes"}, "method": {"name": "Boltzmann equation at a constant relaxation time, on r²SCAN's bands with spin–orbit coupling", "program": "VASP 6.6.1 and BoltzTraP2 26.3.1", "known_error": "In our tests on six undoped semimetals at 300 K, it had the wrong sign in four, and missed the measured coefficients by 9 to 177 μV/K. In later tests with our DFT code on ScAs and WSi₂, whose bands overlap by over 1 eV, it had the right signs, and missed their small coefficients by up to 7 μV/K. In our tests on 18 doped crystals with gaps under 1 eV in r²SCAN, it missed 76 measured coefficients by 24 μV/K in the median, and nine in ten by under 100."}, "notes": ["The bands are VASP's, with its own PAW files, since our DFT code can't give spin–orbit coupling with the PAW files that we made to hold 4f in the core. So their gap without the coupling can differ from the ground state's.", "BoltzTraP2 interpolated the bands from 190 k-points that symmetry leaves distinct, and misses further points near the edges by about 3 meV.", "Each mass is that of one parabolic band with as many holes and the same conductivity or Seebeck coefficient. Those are of the holes alone, and count the undoped crystal's own among them.", "The values without an axis are for grains of all orientations side by side.", "While one sign of carrier conducts, the coefficient depends on how the relaxation time changes with energy, and not on its length. The second set of values has scattering in proportion to the density of states, which in doped crystals missed measurements by more, nearly always falling short, and sometimes had the wrong sign. Among undoped semimetals it had the measured sign in CoSi, NbP, NbAs, TaAs and ScAs, but on r²SCAN's bands not in Fe₂VAl.", "Doping only moves the Fermi level in the static crystal's bands, which is crude at 10²¹ per cm³. Phonon drag and polarons are left out, and whether the crystal can be so doped or so heated isn't calculated.", "The remaining notes are on the crystal's structure and ground state.", "Nd is calculated as trivalent, with its 4f electrons held in the core, so their moment and levels are left out. Its PAW file is pslibrary's, regenerated with an added f projector that was set by agreement with VASP."], "caution": "Some of these results are doubtful; see the notes after them.", "structure": {"cell": {"a": 7.316, "c": 4.353}, "sites": [["Li", "3f", 0.2326, 0, 0], ["Nd", "3g", 0.5822, 0, 0.5], ["Ge", "1b", 0, 0, 0.5], ["Ge", "2c", "1/3", "2/3", 0]], "relaxed_in": "r²SCAN", "starting_structure": "a calculated one from the Materials Project"}, "values": {"net_doping_per_cm3": [1e+18, 1e+19, 1e+20, 1e+21], "seebeck_coefficient_microvolt_per_K": {"300 K": [-50, -17, 95, 60], "600 K": [-42, -33, 57, 101], "900 K": [-30, -26, 15, 122]}, "seebeck_coefficient_with_scattering_by_density_of_states_microvolt_per_K": {"300 K": [-64, -72, -29, -14], "600 K": [-53, -56, -72, -31], "900 K": [-44, -45, -57, -57]}, "seebeck_coefficient_by_axis_microvolt_per_K": {"a": {"300 K": [-19, 15, 94, 45], "600 K": [-14, -4, 77, 81], "900 K": [-2, 1, 39, 104]}, "c": {"300 K": [-61, -30, 96, 67], "600 K": [-52, -43, 48, 110], "900 K": [-39, -36, 6, 128]}}, "conductivity_over_relaxation_time_1e18_per_ohm_m_s": {"300 K": [5.1, 4.8, 8.8, 38], "600 K": [11, 10, 10, 34], "900 K": [16, 16, 15, 32]}, "conductivity_over_relaxation_time_by_axis_1e18_per_ohm_m_s": {"a": {"300 K": [2.1, 2.1, 4.2, 18], "600 K": [4.1, 4.1, 4.5, 15], "900 K": [6.1, 6.1, 6.1, 13]}, "c": {"300 K": [11, 10, 18, 77], "600 K": [23, 23, 22, 73], "900 K": [37, 36, 34, 69]}}, "undoped_seebeck_coefficient_microvolt_per_K": {"300 K": -53, "600 K": -43, "900 K": -30}, "undoped_seebeck_coefficient_with_scattering_by_density_of_states_microvolt_per_K": {"300 K": -62, "600 K": -53, "900 K": -44}, "undoped_seebeck_coefficient_by_axis_microvolt_per_K": {"a": {"300 K": -23, "600 K": -15, "900 K": -3}, "c": {"300 K": -65, "600 K": -52, "900 K": -40}}, "undoped_conductivity_over_relaxation_time_1e18_per_ohm_m_s": {"300 K": 5.2, "600 K": 11, "900 K": 16}, "undoped_conductivity_over_relaxation_time_by_axis_1e18_per_ohm_m_s": {"a": {"300 K": 2.1, "600 K": 4.1, "900 K": 6.1}, "c": {"300 K": 11, "600 K": 23, "900 K": 37}}, "undoped_carriers_of_each_sign_per_cm3": {"300 K": 1.2e+19, "600 K": 4.4e+19, "900 K": 1e+20}, "fermi_level_below_the_valence_band_top_eV": {"300 K": [-0.01, 0.0, 0.07, 0.22], "600 K": [-0.03, -0.03, 0.03, 0.19], "900 K": [-0.06, -0.06, -0.02, 0.16]}, "conductivity_mass_in_electron_masses": {"300 K": [0.3, 0.3, 0.34, 0.75], "600 K": [0.46, 0.47, 0.5, 0.83], "900 K": [0.67, 0.68, 0.7, 0.93]}, "seebeck_mass_in_electron_masses": {"300 K": [1.0, 1.0, 0.95, 2.0], "600 K": [1.2, 1.2, 1.3, 1.9], "900 K": [1.5, 1.5, 1.6, 1.9]}, "highest_power_factor_over_relaxation_time_1e10_W_per_m_K2_s": {"300 K": 14, "600 K": 35, "900 K": 47}, "doping_at_that_power_factor_per_cm3": {"300 K": 1e+21, "600 K": 1e+21, "900 K": 1e+21}, "seebeck_coefficient_at_that_power_factor_microvolt_per_K": {"300 K": 60, "600 K": 101, "900 K": 122}, "overlap_of_these_bands_eV": 0.04}, "ground_state": {"method": "r²SCAN", "program": "our DFT code", "energy_above_hull_meV_per_atom": 0, "magnetic_order_without_4f_moments": "none"}, "notes_on_the_results": {"notes": ["The undoped crystal's own electrons and holes change the coefficient by 10 μV/K or more up to 10²⁰ per cm³ at 300 K, up to 10²⁰ at 600 K and up to 10²¹ at 900 K, and the second set's often at heavier doping and lower temperature too. Those values, of which some even have their sign reversed, hang on the overlap, and on giving electrons and holes the same relaxation time. r²SCAN can close a real gap. In our DFT code and without spin–orbit coupling, HSE06 gives these bands no gap.", "The bands have an overlap of 0.04 eV, against a gap or overlap of under 0.05 eV without spin–orbit coupling. A narrow gap or an overlap can change much with the method, and these results with it. The 4f electrons of Nd are held in the core. That leaves out their moments, which would scatter the carriers, and their levels, which may lie in the gap and trap them.", "Within 0.3 eV of their top, the valence bands have maxima at a point near k = (0, 0, 0.04) (2 valleys, in one spin–orbit branch), at Γ (one valley, in one spin–orbit branch, 0.01 eV lower), at a point near k = (0.2, 0.02, 0) (6 valleys, 0.01 eV lower), at Γ (one valley, 0.07 eV lower) and further off at other points. Here k is in the reciprocal axes of the conventional cell. Valleys with a barrier of under 15 meV between them count as one. Where the coupling parts the spins, a valley that is named for a point may lie beside it.", "If the real crystal has a gap, even HSE06 may leave it too narrow or closed, since the structure was relaxed without one, which can move the bonds that set it.", "The undoped values hang on the overlap, and the coefficient above all on the assumption that electrons and holes have the same relaxation time.", "The highest power factor is sought among the dopings of 10¹⁷ to 10²¹ per cm³ that give the coefficient the carriers' own sign, and leave the Fermi level within 0.5 eV of the overlap. At 300, 600 and 900 K it is still rising at one of those limits. At 300 K its coefficient is under 100 μV/K in size, so the carriers' own conduction of heat would leave a poor thermoelectric.", "The remaining notes are on the crystal's structure and ground state.", "The ground state's bands, in r²SCAN, touch or overlap only slightly, and that functional can close a real gap."]}, "run_times": {"this_property": ["VASP, r²SCAN single point, 3 runs (9 atoms): from 93 s (45 k-points, light settings) to 4.7 min (324 k-points) on 4 vCPUs (AMD EPYC), summing to 9.0 min.", "VASP, r²SCAN single point with band energies (9 atoms, 243 k-points, bands at 321 k-points): 7.0 min on 16 vCPUs (Intel Xeon).", "VASP, r²SCAN+SOC single point with band energies, 4 runs (9 atoms, 360 k-points): from 19 min (bands at 25 k-points) to 37 min (bands at 74 k-points) on 16 vCPUs (Intel Xeon), summing to 1.9 h.", "BoltzTraP2, band interpolation and Boltzmann transport (9 atoms, 18 bands, 190 irreducible k-points): 22 s on 4 vCPUs (AMD EPYC).", "BoltzTraP2, band interpolation and search for valleys (9 atoms, 18 bands, 190 irreducible k-points): 16 s on 4 vCPUs (AMD EPYC).", "Together these used 32 vCPU-hours."]}}